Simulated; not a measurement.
{"formula": "MnRhO4", "space_group": "Cmmm", "property": "optical response and colour of a metal", "method": {"name": "r²SCAN+U (U = 1.7 eV on Mn)", "program": "dft", "known_error": "In our tests on 21 metals, its reflectance near 633 nm missed the measured one by 4 percentage points in the median, but by 19 to 28 in copper, TiN and AuAl₂, and in an earlier test by 38 in VN."}, "notes": ["The spectrum is that of independent particles, without local fields or spin–orbit coupling. The free electrons' damping isn't calculated, but taken as 0.1 eV. The transitions between bands are smeared by 0.1 eV, and their lifetimes, which would smooth peaks and dips, are left out.", "A reflectance is a flat surface's at normal incidence, and the colour is that of its mirror reflection in daylight. They and ε are means over polarisations. The film is free-standing and has that mean ε, and the sunlight is AM1.5G. The sphere is far smaller than the wavelength, and a value for a range is a mean over photon energy.", "These are the figures of the magnetic order that is given, and can change much with that order. The plasma energy and colour can be far off if the moments are false.", "The lowest plasmon is taken as the first energy at which ε₁ rises through zero with an ε₂ under 2, or under 5 if that zero is sharp. The strongest peak of energy loss can lie far higher.", "The remaining notes are on the crystal's structure and ground state.", "A non-collinear magnetic order, of which none was calculated, may be lower.", "r²SCAN+U can choose the wrong magnetic order, or give one to a crystal that really has none."], "caution": "The crystal's structure or ground state is in some doubt; see the notes after the results.", "structure": {"cell": {"a": 6.307, "b": 6.304, "c": 2.983}, "sites": [["Mn", "2a", 0, 0, 0], ["Rh", "2c", 0.5, 0, 0.5], ["O", "4h", 0.1882, 0, 0.5], ["O", "4i", 0, 0.2998, 0]], "relaxed_in": "r²SCAN+U (U = 1.7 eV on Mn)", "starting_structure": "a calculated one, made by putting other elements into a structure from the Materials Project or the Crystallography Open Database and relaxing it with the learned potential PET-OMat"}, "values": {"unscreened_plasma_energy_of_free_electrons_eV": 1.55, "least_unscreened_plasma_energy_over_polarisations_eV": 1.2, "polarisation_of_plasmon_and_onset": "along c", "lowest_plasmon_eV": 0.96, "interband_onset_eV": null, "width_of_clear_window_above_plasmon_eV": 0.0, "reflectance_percent": {"450 nm": 35, "550 nm": 34, "633 nm": 36, "650 nm": 37}, "permittivity_at_633_nm": {"ε1": 9.3, "ε2": 9.7}, "interband_ε2": {"0.5 eV": 13, "0.75 eV": 4.1, "1 eV": 2.4, "1.25 eV": 2.8, "1.5 eV": 4.5, "2 eV": 9.4, "3 eV": 9.2, "5 eV": 8.0}, "colour_CIELAB": {"L*": 65, "a*": 2, "b*": 0, "C*": 2}, "sunlight_absorbed_by_an_opaque_piece_percent": 66, "daylight_through_a_10_nm_film_percent": 42, "width_of_hyperbolic_range_eV": 0.19, "absorption_of_a_small_sphere_in_water_um2_per_um3": {"400 to 700 nm": 11, "700 to 1350 nm": 3.2}, "mean_interband_ε2_from_800_to_2500_nm": 4.3}, "ground_state": {"method": "r²SCAN+U", "program": "dft", "energy_above_hull_meV_per_atom": 35, "magnetic_order": "ferrimagnetic"}, "notes_on_the_results": {"notes": ["The free electrons' plasma energy is 1.55 eV (1.2 along a, 1.4 along b and 2.0 along c). The plasmon is given for light polarised along c, where the crystal conducts best. With the transitions between bands, the lowest plasmon lies at 0.96 eV, where that polarisation's ε₁ rises through zero and ε₂, with the free electrons' part, is 2.8. With such a loss a zero counts only if its width is under a fifth of its energy, and this one's width is 0.19 eV, which depends on the assumed damping. By axis, the lowest plasmons are: none under 8 eV (a zero at 0.39 eV is too damped) along a, none under 8 eV (a zero at 0.37 eV is too damped) along b and 0.96 eV along c.", "Up to 8 eV, the mean ε₂ of the transitions between bands has local peaks of 10 at 1.9 eV, 8.8 at 4.5 eV and 8.6 at 6.4 eV. For light polarised along c, the ε₂ of the transitions between bands is already over 1 at 0.3 eV, the lowest energy that is looked at, so no onset is given. It is over 1 at the plasmon, so no clear window, in which it would stay under 1, opens there.", "At 633 nm, by axis, ε is 6.2 + 11i along a, 13 + 14i along b and 8.8 + 4.1i along c. Depending on the polarisation, it reflects 37% along a, 43% along b and 28% along c, a contrast of 16 points by the unrounded values.", "Between 0.5 and 5 eV, a small sphere of it in water absorbs with its most prominent peak at 0.88 eV, where its cross-section for each volume is 8.8 μm² per μm³ and ε is −2.7 + 3.9i for the polarisation that absorbs most. By 5 eV that cross-section has risen further, to 44. The sphere's plasmon needs ε₁ near −3.5 and a small ε₂.", "From 0.63 eV to 0.82 eV the crystal is hyperbolic: ε₁ is negative for one polarisation and positive for another, and in both larger in size than ε₂. The loss matters least at 0.72 eV, where ε is 8.3 + 3.0i along a, 7.1 + 4.0i along b and −11 + 8.6i along c. Its lower end is set by the negative ε₁, and just beyond it ε is −16 + 17i along c. Its upper end is set by the negative ε₁, and just beyond it ε is −4.8 + 4.9i along c.", "The remaining notes are on the crystal's structure and ground state.", "Another structure of this formula, one from Alexandria in space group I4_1md, lies 14 meV per atom below the crystal.", "The crystal comes out as a metal with its U, which suits insulators: a U favours moments, and an order of charges or orbitals that would open a gap can be missed.", "The ground state leaves out spin–orbit coupling, which is strong on Rh, and can change or remove the moments, and with them the order and any gap."]}, "run_times": {"this_property": ["r²SCAN+U single point with independent-particle optics (6 atoms, 1,728 k-points, 61 bands, k·p interpolation between the k-points, spin-polarised): 24 s on 16 vCPUs (AMD EPYC)."]}}